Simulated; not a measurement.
{"formula": "SrPdTe", "space_group": "P6_3/mmc", "property": "spin–orbit splittings at the band edges", "method": {"name": "r²SCAN with spin–orbit coupling", "program": "dft", "known_error": "In our tests on 11 semiconductors with no atom heavier than tellurium, r²SCAN's split-off energies were typically 5% under the measured ones (in Carrier and Wei, arXiv:cond-mat/0403409), while its gaps are usually too narrow, and its spin splittings have had only one test against measurement (Sakano et al., arXiv:1205.3005)."}, "notes": ["The bands, and so the gap, were made self-consistent with spin–orbit coupling, with no atom moved.", "The crystal has an inversion, which with time reversal keeps every level twofold, so no band's spins are split.", "The ground state's gap with the coupling is from another run, whose band edges were sought in another way.", "The remaining notes are on the crystal's structure and ground state.", "Without spin–orbit coupling, a narrow gap in r²SCAN+rVV10 of a compound of Sb, Te, Hg or Tl can be too wide as well as too narrow.", "With spin–orbit coupling a gap in r²SCAN+rVV10 is usually too narrow, so it needn't be nearer the real one than the gap without."], "caution": "Some of these results are doubtful; see the notes after them.", "structure": {"cell": {"a": 4.63, "c": 8.432}, "sites": [["Sr", "2a", 0, 0, 0], ["Pd", "2c", "1/3", "2/3", 0.25], ["Te", "2d", "1/3", "2/3", 0.75]], "relaxed_in": "r²SCAN+rVV10", "starting_structure": "a calculated one from the Alexandria database"}, "values": {"r²SCAN_gap_without_the_coupling_eV": 0.13, "r²SCAN_gap_with_the_coupling_eV": 0.06, "valence_top_at": "Γ", "conduction_bottom_at": "Γ", "valence_spin_splitting_meV": 0, "valence_spin_splitting_coefficient_α_eV_Å": 0, "conduction_spin_splitting_meV": 0, "conduction_spin_splitting_coefficient_α_eV_Å": 0}, "ground_state": {"method": "r²SCAN+rVV10", "program": "dft", "energy_above_hull_meV_per_atom": 67, "magnetic_order": "none"}, "notes_on_the_results": {"notes": ["In so narrow a gap the coupling may have inverted the bands, which this calculation doesn't check.", "Without the coupling, neither edge is a threefold level that lies clear of the other bands, so no split-off energy is given."]}, "run_times": {"this_property": ["r²SCAN single point, 2 runs (6 atoms): 3 s (75 k-points) and 7 s (320 k-points) on 4 vCPUs (AMD EPYC).", "r²SCAN single point with band energies, 2 runs (6 atoms, 196 k-points): 4 s (bands at 3 k-points) and 14 s (bands at 90 k-points) on 4 vCPUs (AMD EPYC).", "r²SCAN+SOC single point with band energies (6 atoms, 144 k-points, with a search for the band edges over many further k-points): 8 s on 16 vCPUs (AMD EPYC).", "Together these used 4.0 vCPU-minutes."]}}